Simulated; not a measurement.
{"formula": "GeSe", "space_group": "Pnma", "property": "core-level shift in X-ray photoemission", "of": {"line": "Se 3d", "reference": "2H-NbSe₂, in space group 194"}, "method": {"name": "r²SCAN without spin–orbit coupling, with a core electron taken out of one atom in a supercell of 48 atoms, and the valence electrons relaxed (ΔSCF). Our own script subtracts the reference crystal's result", "program": "VASP 6.6.1, with our DFT code and pydefect 0.10.1 for a charged supercell's images", "known_error": "In our tests on 31 lines of mostly covalent crystals with a gap and no oxygen or halogen, it missed the measured shifts by 0.3 eV on average, usually too high, and by about 0.9 in diamond, AlN and ZnS, while in ionic oxides most shifts were about 1 eV too high."}, "notes": ["The hole leaves the supercell charged. The screening part includes a correction of +0.15 eV for its periodic images, with the electrons' permittivity of 12.1 to 13.5 that our DFT code gives in r²SCAN.", "Counted from the valence band's top, as the known error's measurements of such crystals are too, a shift tells as much of that top as of the atom's charge. Counted from the Fermi level, as most spectra are, the line would lie higher by up to that top's real distance from the conduction band. The top is r²SCAN's, whose error differs between kinds of state, so a small shift between two crystals with unlike tops may be the functional's.", "A positive shift is a higher binding energy than the reference's. The initial-state part is from the level's depth in the ground state, and the screening part is positive where the hole is screened less well than in the reference. Satellites, vibrations and surfaces are left out.", "The level's depth is from the crystal's own cell, and the screening part from two runs of the supercell with the same settings, with the hole and without. There the hole's atom is a species of its own, and the others may have softer PAW files.", "The reference was calculated at its measured structure.", "The remaining notes are on the crystal's structure and ground state.", "A real form can lie above another if it is made at high pressure or temperature. DFT can also misrank two forms, as r²SCAN puts rutile above anatase, and hcp Co above bcc."], "caution": "The crystal's structure or ground state is in some doubt; see the notes after the results.", "values": {"binding_energy_from_the_valence_band_top_eV": 53.78, "binding_energy_shift_eV": 0.68, "initial_state_part_eV": 0.44, "screening_part_eV": 0.23, "counted_from": "the valence band's top", "reference_counted_from": "the Fermi level"}, "structure": {"cell": {"a": 10.957, "b": 3.798, "c": 4.547}, "sites": [["Ge", "4c", 0.1242, 0.25, 0.1164], ["Se", "4c", 0.3518, 0.25, 0.9896]], "relaxed_in": "r²SCAN+rVV10", "starting_structure": "a measured one from the Crystallography Open Database"}, "ground_state": {"method": "r²SCAN+rVV10", "program": "our DFT code", "energy_above_hull_meV_per_atom": 29, "magnetic_order": "none"}, "notes_on_the_results": {"notes": ["The remaining notes are on the crystal's structure and ground state.", "The crystal lies 29 meV per atom above another structure of this formula, one from Alexandria in space group R-3m.", "At its size, the gap in r²SCAN+rVV10 is typically 20 to 40% too narrow, by our tests, and can be under half the real one."]}, "run_times": {"this_property": ["Our DFT code, r²SCAN DFPT permittivity and Born charges with their ground state (8 atoms, 168 k-points, 840-point k-mesh for the density and further k-points of its own for the field's response): 94 s on 16 vCPUs (AMD EPYC).", "pydefect, image-charge correction: 2 s on 4 vCPUs (Intel Xeon).", "Its runs, timed or not, include those on its reference."]}}